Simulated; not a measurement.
{"formula": "TaO", "space_group": "Pm-3m", "property": "Bader charges", "method": {"name": "r²SCAN, with Bader's analysis of the density", "program": "our DFT code", "known_error": "In our tests on over 100 crystals, our DFT code's and VASP's mean charges of an element differed by 0.01 e in the median, and by about 0.3 e at most, in perchlorates, where our DFT code's match a calculation with all the electrons."}, "notes": ["A Bader charge is not an oxidation state: in a salt it's usually smaller, and in an alloy it also counts how the atoms share the space.", "Our own script averages the atoms' charges, and gives any maximum of the density on a bond between two like atoms of a non-metal or metalloid to those atoms.", "Electrons between the atoms, as in an electride, count as an atom's unless the density has a maximum there.", "The values leave out spin–orbit coupling."], "values": {"mean_charges_e": {"Ta": 1.36, "O": -1.36}, "mean_basin_volumes_Å3": {"Ta": 13.7, "O": 11.1}}, "structure": {"cell": {"a": 4.208}, "sites": [["Ta", "3c", 0, 0.5, 0.5], ["O", "3d", 0.5, 0, 0]], "relaxed_in": "r²SCAN", "starting_structure": "a calculated one from the Alexandria database"}, "ground_state": {"method": "r²SCAN", "program": "our DFT code", "energy_above_hull_meV_per_atom": 23, "magnetic_order": "none"}, "run_times": {"this_property": ["Our DFT code, r²SCAN single point with Bader charges (6 atoms, 1,372 k-points): 8 s on 4 vCPUs (AMD EPYC)."]}}